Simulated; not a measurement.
{"formula": "ScB9N", "space_group": "R-3m", "property": "dilute substitutional solute", "of": {"solute": "Ir"}, "method": {"name": "r²SCAN supercell, relaxed in a fixed cell and corrected for its strain", "program": "dft", "known_error": "In pure non-magnetic metals, plain r²SCAN missed 22 measured heats of solution by 0.13 eV on average and up to 0.5, 32 changes of volume by 0.6 Å³ and up to 3.8, with transition metals' the worst, and 18 bindings with a vacancy by 0.07 eV and up to 0.2, and all three heats at saturation were 0.3 to 0.7 eV too high; no compound was checked."}, "notes": ["One atom of Ir took the place of one of Sc or B or N in a supercell of 88 atoms that repeats every 9.2 Å, and the atoms were relaxed in the fixed cell. Each of five unlike sites was calculated.", "An element's sites are numbered in the order in which the structure lists them."], "values": {"replaces": "Sc", "heat_of_solution_from_its_element_eV": 1.97, "chemical_potential_of_the_replaced_atom_for_that_heat_from_its_element_eV": -3.3, "heat_of_solution_at_saturation_eV": 2.54, "change_of_volume_Å3_per_solute_atom": 0.7}, "structure": {"cell": {"a": 5.455, "c": 20.23}, "sites": [["Sc", "6c", 0, 0, 0.1967], ["B", "18h", 0.1081, 0.8919, 0.0678], ["B", "18h", 0.1086, 0.8914, 0.5351], ["B", "18h", 0.1565, 0.8435, 0.6816], ["N", "6c", 0, 0, 0.3043]], "relaxed_in": "r²SCAN", "starting_structure": "a guess, made by putting other elements into another crystal's structure, and relaxing or resizing it with learned potentials"}, "ground_state": {"method": "r²SCAN", "program": "dft", "energy_above_hull_meV_per_atom": 0, "magnetic_order": "none"}, "notes_on_the_results": {"notes": ["Its heat of solution on Sc is 1.97 eV, counted from fcc Ir (space group Fm-3m). That is for the growth of the host that favours the solute most, with a chemical potential, counted from the element at 0 K, of −3.30 eV for Sc, in equilibrium with elemental B and solid BN from the Materials Project. The heat would be 3.52 eV on B1, 4.13 eV on B2, 4.92 eV on B3 and 5.03 eV on N, in the growth that favours each. So those differences needn't be site preferences. The Ir prefers the site of Sc to that of B1 by 1.65 eV where the host is grown poorest in Sc, the site of Sc to that of B1 by 0.76 eV where it is poorest in B, and the site of Sc to that of B1 by 0.99 eV where it is poorest in N. At saturation the heat on Sc is 2.54 eV, with chemical potentials, counted from the elements at 0 K, of −0.58 eV for Ir and −3.30 eV for Sc, in equilibrium with elemental B, solid BN from the Materials Project and solid ScIr₃B₄ from the Materials Project. The higher the heat at saturation, the less dissolves.", "With the Ir on Sc, relaxing moves the nearest atoms: 1 N by 0.14 Å inwards; 3 B by 0.04 Å inwards. The Ir ends 0.43 Å off the site, and as nearest neighbours has 6 B at 2.27 to 2.42 Å and 1 N at 2.46 Å. By the cell's stress and the host's bulk modulus, each atom of Ir would swell the crystal by 0.7 Å³, or 9% of a mean atom's volume. The Ir has next to no moment.", "On B1 the Ir would change the volume by +12.7 Å³, and has 6 B at 1.88 to 2.12 Å. On B2 it would change the volume by +14.3 Å³, and has 5 B at 1.91 to 2.07 Å. On B3 it would change the volume by +13.4 Å³, and has 1 N at 1.90 Å and 5 B at 2.04 to 2.12 Å. On N it would change the volume by +19.5 Å³, and has 3 B at 1.88 Å.", "No site between the atoms was calculated. Each cell was relaxed again after the Ir had been pushed 0.3 Å off its place, so that no symmetry could hold it. That gained no more than 0.02 eV. A lower form may still have been missed. Zero-point motion and the entropy of vibrations are left out."]}, "run_times": {"this_property": ["Choice of a supercell: 2 s on 16 vCPUs (AMD EPYC).", "r²SCAN single point, 13 runs: from 11 s (22 atoms, 972 k-points) to 4.5 min (88 atoms, 243 k-points) on 16 vCPUs (Intel Xeon), summing to 19 min.", "r²SCAN relaxation in a fixed cell, 15 runs (88 atoms, 3×3×3 k-mesh): from 20 s (5 steps) to 2.1 min (10 steps) on 16 vCPUs, summing to 16 min.", "Together these used 9.5 vCPU-hours.", "Its runs, timed or not, include those on the perfect crystal, but not any shared ones behind its elements' energies and its competing phases."]}}